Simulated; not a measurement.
{"formula": "Pb2Mn3(HPO4)2(PO4)2", "space_group": "P2_1/c", "property": "altermagnetism and spin splitting", "method": {"name": "r²SCAN+U (U = 1.7 eV on Mn)", "program": "dft", "known_error": "Its classing of a given order agreed with a second analysis for all 137 antiferromagnets in our tests, and r²SCAN overstated the largest splitting by 40% in the one metal that we set against photoemission (Yang et al., arXiv:2405.12575)."}, "notes": ["These values belong to the calculated collinear order, which may well not be the real one, and another order would have others.", "The remaining notes are on the crystal's structure and ground state.", "In our tests on oxides of divalent Mn or Ni, the gap in r²SCAN with a U was mostly too narrow, by up to 1.8 eV.", "With spin–orbit coupling a gap in r²SCAN+U is usually too narrow, so it needn't be nearer the real one than the gap without.", "r²SCAN+U can choose the wrong magnetic order, or give one to a crystal that really has none."], "caution": "Some of these results are doubtful; see the notes after them.", "values": {"is_altermagnet": true, "largest_spin_moment_within_a_sphere_μB": 4.28, "wave_type": "d", "mean_splitting_in_the_top_1_eV_of_filled_states_eV": 0.006, "mean_splitting_in_the_bottom_1_eV_of_empty_states_eV": 0.013, "largest_splitting_in_those_filled_states_eV": 0.055, "is_clearly_below_other_sorts_of_order": false, "best_other_order_less_best_altermagnet_meV_per_magnetic_atom": 0.0}, "structure": {"cell": {"a": 7.949, "b": 8.927, "c": 9.6, "beta": 100.9}, "sites": [["Pb", "4e", 0.4085, 0.0253, 0.2532], ["Mn", "2a", 0, 0, 0], ["Mn", "4e", 0.1063, 0.6377, 0.0923], ["H", "4e", 0.3976, 0.1722, 0.9285], ["P", "4e", 0.1414, 0.2051, 0.7314], ["P", "4e", 0.3418, 0.7047, 0.4338], ["O", "4e", 0.0489, 0.181, 0.8566], ["O", "4e", 0.0748, 0.0975, 0.6081], ["O", "4e", 0.1144, 0.1299, 0.1825], ["O", "4e", 0.2499, 0.6073, 0.5283], ["O", "4e", 0.2932, 0.6701, 0.2764], ["O", "4e", 0.317, 0.6307, 0.9706], ["O", "4e", 0.3377, 0.186, 0.7821], ["O", "4e", 0.4604, 0.1654, 0.0347]], "relaxed_in": "r²SCAN+U (U = 1.7 eV on Mn)", "starting_structure": "a measured one from the Crystallography Open Database"}, "ground_state": {"method": "r²SCAN+U", "program": "dft", "energy_above_hull_meV_per_atom": 0, "magnetic_order": "antiferromagnetic"}, "notes_on_the_results": {"notes": ["In the calculated order, spins are parallel out to 3.30 Å, and opposed in all of the Mn1–Mn2 pairs at 3.42 Å and in none at 4.34 Å. An element's sites are numbered as they come in the structure. The real crystal's pattern can be another.", "It is an altermagnet, of d-wave type. No translation or inversion takes one spin's atoms to the other's, but a twofold screw rotation does. So the two spins' bands are split, with a sign that changes across two surfaces through Γ. Of the orders that were searched, the best that isn't an altermagnet lies within 0.5 meV per Mn of it, which is too close to rank. That compares the best order of each sort on the structure and k-points of the search's rougher runs, and so leaves out what each gains by relaxing. The two oppose about the same shares of the near pairs of spins, so a list of orders by those shares may show them as one. An order that alternates from cell to cell is no altermagnet. For each of the 7 distinct ways to double the cell, the one that is most like this order was also run, with no atom moved from this order's own relaxed structure. The lowest of those, which alternates across the (100) planes, lies within 0.5 meV per Mn of it, which is too close to rank. The energy that is given for the best other order counts the lowest of the doubled cells too.", "The splittings leave out spin–orbit coupling, and are between each band and the same band of the other spin at its k-point. A mean splitting is over a mesh of 251 k-points that is skewed to keep off the planes where symmetry allows no splitting. The largest splitting found in the top 1 eV of the filled states is 0.055 eV, between −0.85 and −0.80 eV from the valence top, at a point near k = (0.25, 0.23, −0.39). Bands are paired in order of energy, which understates a splitting where they cross. Here k is in the reciprocal axes of the conventional cell.", "The remaining notes are on the crystal's structure and ground state.", "In rougher runs, whose k-points may differ, another magnetic order lies only 2.8 meV per Mn above the one that is given, and has a gap in r²SCAN+U that is about 0.4 eV narrower.", "The ground state's band edges weren't searched for again with spin–orbit coupling, so its gap with that may be too wide."]}, "run_times": {"this_property": ["r²SCAN+U single point with band energies (54 atoms, 60 k-points, bands at 125 k-points, spin-polarised): 2.5 min on 16 vCPUs (Intel Xeon).", "r²SCAN+U single point, 8 runs (spin-polarised): from 42 s (54 atoms, 32 k-points) to 2.0 min (108 atoms, 16 k-points) on 16 vCPUs, summing to 11 min.", "Together these used 3.7 vCPU-hours."]}}